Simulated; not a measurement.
{"formula": "Y2CuAg", "space_group": "Fm-3m", "property": "orbital make-up of the electronic states", "method": {"name": "r²SCAN, with Löwdin's projections of the states", "program": "our DFT code", "known_error": "In our tests on 61 crystals, our DFT code and VASP agreed within 0.05 eV on a centre and 1 point on a share nine times in ten, but another choice of orbitals often changes a share by 10 to 60% of itself, and typically moves a centre by 0.1 eV, or by 0.3 for an early metal's d and 0.7 for a metal's p."}, "notes": ["Our DFT code projects the states on free atoms' orbitals, made orthogonal by Löwdin's method, and our own script averages over energy, so counts and shares are approximate.", "A shell's centre is the mean energy of the middle 80% of its filled states, over all its element's atoms, and its marks are the means around their 10% and 90% points. Its count includes its share of the bonds, so a formally empty shell has one too.", "Energies are from the Fermi level, and states are counted down to −12 eV, or −17 for Y 4d. A shell may have gaps between its marks, so its centre is a mean and needn't be a level. Weight in a distant band can pull a mark far out, and the centre too.", "Densities of states are of both spins, and are converged to about 5%, except beside narrow peaks and in dips. Those at the Fermi level are averaged over about 0.1 eV, so beside a steep edge they take in its tail.", "The rest of the states lies in shells that aren't named, such as most elements' outer s, or in no orbital, as between the atoms. Most metals' empty p shells aren't projected on, so their neighbours' counts and shares take in part of that weight.", "The d shell of Y is wide enough to take in part of the neighbours' states, so its weight in the filled states and at the Fermi level can be too high."], "values": {"filled_shells": {"Y 4d": {"electrons_per_atom": 2.2, "centre_eV": -1.88, "lower_mark_eV": -4.7, "upper_mark_eV": -0.3}, "Cu 3d": {"electrons_per_atom": 9.7, "centre_eV": -3.0, "lower_mark_eV": -3.2, "upper_mark_eV": -2.6}, "Ag 4d": {"electrons_per_atom": 9.7, "centre_eV": -5.41, "lower_mark_eV": -5.6, "upper_mark_eV": -5.0}}, "states_at_the_fermi_level_per_eV_per_atom": 0.56, "mean_states_per_eV_per_atom_in_ranges_from_the_fermi_level": {"−1.5 to 0 eV": 0.59, "−0.3 to 0 eV": 0.56, "0 to 0.3 eV": 0.57, "0 to 1.5 eV": 0.76}, "shares_at_the_fermi_level_percent": {"Y 4d": 66, "Cu 3d": 4, "Ag 4d": 3, "the rest": 27}, "states_at_the_fermi_level_per_eV_per_atom_of_its_element": {"Y 4d": 0.74, "Cu 3d": 0.089, "Ag 4d": 0.057}}, "structure": {"cell": {"a": 7.101}, "sites": [["Y", "8c", 0.25, 0.25, 0.25], ["Cu", "4a", 0, 0, 0], ["Ag", "4b", 0.5, 0.5, 0.5]], "relaxed_in": "r²SCAN", "starting_structure": "a calculated one from the Alexandria database"}, "ground_state": {"method": "r²SCAN", "program": "our DFT code", "energy_above_hull_meV_per_atom": 29, "magnetic_order": "none"}, "notes_on_the_results": {"notes": ["Within 1.5 eV of the Fermi level the density of states, per eV and atom and averaged over about 0.1 eV, is highest (2.14) at +0.70 eV. It stays above half of that from +0.53 to +0.83 eV. Within 1.5 eV of the Fermi level it is lowest (0.077) at +1.15 eV.", "The remaining notes are on the crystal's structure and ground state.", "Another structure of this formula, one built by analogy with a form of Tb₂CuAg, in space group P4/mmm, lies 18 meV per atom below the crystal."]}, "run_times": {"this_property": ["Our DFT code, r²SCAN single point with density of states (4 atoms, 9×9×9 k-mesh, 16×16×16 k-mesh for the density of states): 21 s on 4 vCPUs (Intel Xeon)."]}}